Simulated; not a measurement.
{"title": "HCl turning AsH₂ into AsH₃, on bare In₀.₅Ga₀.₅As(110) (after 2 HCl), with its Cl going to Ga", "sort": "an anion's removal by an acid", "process": "chemical etching, by neutral molecules or atoms in a vacuum, with no ions, light or solvent", "equation": "*Ga + *AsH₂ + HCl(g) → *Ga–Cl + AsH₃(g)", "notation": "A star marks an atom that is bound to the rest of the solid, a dot a dangling bond, and (g) one molecule or atom in the gas. A cation is written with every halogen that touches it, shared ones included, and without its other anions, so that isn't its valence.", "surface": "bare In₀.₅Ga₀.₅As(110). The surface had already been through *Ga + *As + HCl(g) → *Ga–Cl + *As–H. Then came *Ga + *AsH + HCl(g) → *Ga–Cl + *AsH–H. Each earlier step gave the lowest such product that a search found, whatever its barrier.", "molecules": ["HCl, hydrogen chloride"], "series": [{"series": "A molecule parts over two of the surface's atoms (the etchant: HCl; the proton's relay: none; the earlier steps: 2 × HCl on one anion; the atoms to which its halves are drawn: a cation and AsH₂)", "what_changes": "the surface and its site", "here": "bare In₀.₅Ga₀.₅As(110); Ga and AsH₂"}, {"series": "A molecule parts over two of the surface's atoms (the etchant: HX; the proton's relay: none; the surface: bare In₀.₅Ga₀.₅As(110); the earlier steps: 2 × HX on one As; the atoms to which its halves are drawn: Ga and AsH₂)", "what_changes": "the halogen X", "here": "Cl"}], "method": {"slab": "The slab was cut from the bulk crystal, with 5 atomic layers and a bare, relaxed back. The lowest 2 are held. For this record DFT relaxed all but the 24 held atoms of the slab's 64 (Ga₁₅In₁₅As₃₀H₂Cl₂), in a periodic cell of 10.16 by 14.35 Å at 90° (1.46 nm²) that is 25 Å high. The cell's sides and the held atoms' places were set beforehand, with our DFT code, another plane-wave PAW code.", "dft": "Plane-wave PAW DFT in VASP 6.6.1, with a cutoff of 500 eV, a 2×2 mesh of k-points shifted from Γ by 0.5 and 0.5 of a step, Gaussian smearing of 0.01 eV and a dipole correction. Each gas is one molecule in a box, at the same cutoff. The PAW datasets are VASP's As_GW, As_d, Cl_h, Ga_d, H_GW and In_d, whose projectors are applied in real space on slabs. Of an element's two, the one with the d shell as valence is for its atoms in the bonds that the search named, those that leave, those bound to N, O or F before the step, and a gas's. Structures were converged on r²SCAN+rVV10's own forces, to 0.045 eV/Å unless a doubt says otherwise, by our optimiser, in which a learned potential only chooses the next point. A few later relaxations took BFGS steps instead. Each energy is then a single point from a fresh start, with its total moment held at a whole number. Where a closed shell on a slab had orbitals that polarise easily, or a narrow gap, a start with opposed moments was tried too, and a triplet if that won, if the gap was narrow or, in r²SCAN+rVV10, if one atom had filled and empty levels close together. A molecule with a small gap was tried at other total moments. Other methods began from r²SCAN+rVV10's moments, and on a slab kept an open shell's total. The lowest state is given, and that search can miss a lower one. The values in HSE06-D3(BJ), rev-vdW-DF2 and RPBE are such single points on r²SCAN+rVV10's structures, and not those methods' own minima or saddles. RPBE has no dispersion term, so can put a state that dispersion binds, as it does a large adsorbed molecule, far too high. Short launches in RPBE start each run, seed its spins, and print the charges of r²SCAN+rVV10's orbitals, which they then hold still. Their energies and forces, of which VASP can warn, aren't used. HSE06's exact exchange is on VASP's coarser grid (PRECFOCK = Fast), which by an estimate puts about 1% of such cases off by 0.02 to 0.05 eV, or over 10% of a small value.", "search": "Paths were searched with the potential PET-MAD (PET-MAD-S 1.6, learned from r²SCAN without spin), with D3(BJ) added. From 2 choices of reacting atoms it relaxed 97 poses with the bonds half made, tried to climb from 3 of them to saddles, and drove the bonds from 10 other starts, and found 4 paths, repeats included. The choices were of these sorts: over two atoms that aren't bonded; over two bonded atoms. 3 of the lowest paths were then tried in DFT. The record gives one that runs downhill from the gas if there is one, and otherwise the lowest, preferring those without side reactions. Each saddle has a negative curvature in DFT, and was followed down on both sides. A lower path, or another reaction altogether, may exist. Any barrier between the gas and the path's start wasn't searched for in DFT. Beside those counts, a second search from 22 new starts, with another learned potential, offered DFT two further paths. The path that is given came from it. The lowest product was also sought by a second search, from new starts. DFT also relaxed another form of the surface before the step, which was built with the same rearrangement as in one of the step's products.", "zero_point_terms": "They are harmonic, from the vibrations of 15 atoms at and around the reacting bonds, with all the others held. DFT's are from central differences of 0.03 Å, which soften the turning of an X–H, so that a free H₂'s or HF's reads up to about 200i cm⁻¹. "}, "known_errors": ["This sort of step hasn't been checked against measurements. Where 17 saddles from the same search were set against experiments, mostly for small molecules on silicon and metals, r²SCAN+rVV10's energy from the gas was off by 0.38 eV on average (70% of their mean size), and too low in 16. These checks, and any counts of repeated searches, are from calculations in our DFT code, another code. The quickest 26 of 28 steps that were searched afresh in both codes had the same sort of outcome, though in one a search found only a part of the path. Their r²SCAN+rVV10 barriers and other energies differed by a mean 0.018 eV (under 2%), and by at most 0.05 eV but for two reaction energies (0.13 and 0.28 eV), whose searches probably found different products. The other 2 weren't compared.", "In a random 44 steps with a whole barrier, a harder search from another seed moved that by a mean 0.04 eV (3%), and lowered no highest saddle by over 0.05 eV, but in two it found only a barrier 0.3 or 0.5 eV (5 or 48%) higher. Of eight with a partial or stray path, it lowered one by 1.05 eV (75% of those barriers' mean). Of 11 with no barrier, it gave a saddle in one. ", "Energies are electronic ones, extrapolated to no smearing, with no zero-point, thermal or entropy terms and no spin–orbit coupling. They hold for this slab and coverage, and the slab's size wasn't varied for this case.", "A surface that earlier steps prepared may not be in its lowest form. "], "doubts": ["The alloy is modelled as ordered, with alternate cube planes of In and Ga, so that the two alternate along the face's chains.", "Some of these results are doubtful; see the notes after them."], "reacting_bonds": {"mechanism_searched": "The molecule's Cl goes to Ga. Its H goes to AsH₂, which leaves as AsH₃.", "site_and_mechanism": "over two atoms that aren't bonded", "bonds_to_form": ["Ga56–Cl65", "As49–H66"], "bonds_to_break": ["Cl65–H66"], "bonds_free_to_break_or_stay": ["As49–Ga44", "As49–In52"]}, "outcome": "One saddle was found on the path. Once what leaves is taken away, Cl63 moves by 3.6 Å and bonds to Ga44 and In52. No path with both motions was calculated, and one may rise higher.", "values": [{"quantity": "barrier"}, {"quantity": "saddle's energy from the gas", "definition": "The energy of the saddle less that of the reactants apart. It's negative where the saddle lies below the gas's level.", "eV": {"r²SCAN+rVV10": 0.16, "HSE06-D3(BJ)": 0.29, "rev-vdW-DF2": 0.07, "RPBE": 0.52}, "agreement": "The slab's 3 methods with dispersion agree on the sign, and span 0.22 eV, or 137% of r²SCAN+rVV10's value. RPBE, without dispersion, has the same sign as r²SCAN+rVV10.", "zero_point_term_to_add_eV": {"r²SCAN+rVV10": -0.04}}, {"quantity": "reverse barrier"}, {"quantity": "adsorption energy"}, {"quantity": "reaction energy"}, {"quantity": "reaction energy to the lowest product found"}, {"quantity": "reaction energy before anything leaves"}, {"quantity": "desorption energy of what leaves", "definition": "The energy of the products apart less that of the path's end. It includes the surface's relaxation afterwards, and no barrier to it was searched for. In r²SCAN+rVV10 its surface after the step lies 0.24 eV above the lowest product found, so a better way to the gas may need up to that much less.", "eV": {"r²SCAN+rVV10": -0.39, "HSE06-D3(BJ)": -0.26, "rev-vdW-DF2": -0.45, "RPBE": -1.13}, "agreement": "The slab's 3 methods with dispersion agree on the sign, and span 0.19 eV, or 49% of r²SCAN+rVV10's value. RPBE, without dispersion, has the same sign as r²SCAN+rVV10.", "zero_point_term_to_add_eV": {"r²SCAN+rVV10": -0.05}}, {"quantity": "reaction energy, from a lower form of the surface"}], "states": {"about": "All of these are r²SCAN+rVV10's, unless a key names another method. An atom's number is its place in the cell, and a bonded neighbour is any atom within about 1.3 times the sum of the covalent radii, which at a saddle can be a mere contact. Energies count from the surface before the step, with any arriving gas far away. An imaginary wavenumber is from DFT's curvature along a direction that the optimiser's model gave, so its size is roughly a lower limit. Stiff vibrations are the harmonic ones above 1300 cm⁻¹, of the atoms around the reacting bonds alone. A slab's gap and edges are those of the whole thin slab at its k-points, surface states and underside included, so they aren't the material's own. Those points omit Γ, so they can overstate even the slab's gap, and serve only to compare states. Where a molecule has no bound empty level, its LUMO is a state of its box. The dipole is the whole cell's, and is positive where its positive end is on top. Bader's charges are from VASP's smooth valence density, in basins that critic2 found, and in tests lay up to 0.23 e from those of our DFT code (about 6% of Si's, and 10% of H's). ", "in_order": [{"state": "the surface before the step", "is": "a minimum", "lengths_Å": {"As49–Ga44": 2.48, "As49–In52": 2.66}, "stiff_vibrations_per_cm": [2224, 2251], "bonded_neighbours_Å": {"Ga44": "As38 2.43, As47 2.44, As35 2.48, As49 2.48", "As49": "H64 1.50, H62 1.50, Ga44 2.48, In52 2.66", "In52": "As60 2.53, As37 2.56, As49 2.66", "Ga56": "As50 2.41, As59 2.42, As47 2.43"}, "bader_charges_e": {"Ga44": 0.73, "As49": 0.16, "In52": 0.73, "Ga56": 0.64}, "gap_eV": {"r²SCAN+rVV10": 1.61, "HSE06-D3(BJ)": 1.99}, "band_edges_from_the_vacuum_eV": {"r²SCAN+rVV10": {"highest_filled": -5.71, "lowest_empty": -4.1}, "HSE06-D3(BJ)": {"highest_filled": -5.89, "lowest_empty": -3.89}}, "dipole_e_Å": -0.28}, {"state": "the arriving gas", "is": "a molecule of HCl", "lengths_Å": {"Cl65–H66": 1.28}, "stiff_vibrations_per_cm": [2979], "bonded_neighbours_Å": {"Cl65": "H66 1.28", "H66": "Cl65 1.28"}, "bader_charges_e": {"Cl65": -0.3, "H66": 0.3}, "homo_lumo_gap_eV": {"r²SCAN+rVV10": 7.79, "HSE06-D3(BJ)": 8.3}}, {"state": "the path's start", "is": "a minimum", "energy_eV": -0.58, "lengths_Å": {"Ga56–Cl65": 2.66, "As49–H66": 3.87, "Cl65–H66": 1.39, "As49–Ga44": 2.48, "As49–In52": 2.66}, "stiff_vibrations_per_cm": [1528, 2227, 2254], "bonded_neighbours_Å": {"Ga44": "As47 2.43, As38 2.44, As35 2.48, As49 2.48", "As49": "H64 1.50, H62 1.50, Ga44 2.48, In52 2.66", "In52": "As60 2.53, As37 2.55, As49 2.66", "Ga56": "As59 2.44, As47 2.44, As50 2.45, Cl65 2.66", "Cl65": "H66 1.39, Ga56 2.66", "H66": "Cl65 1.39"}, "bader_charges_e": {"Ga44": 0.73, "As49": 0.16, "In52": 0.73, "Ga56": 0.75, "Cl65": -0.43, "H66": 0.32, "sum over the atoms from the gas": -0.11}, "gap_eV": {"r²SCAN+rVV10": 1.63, "HSE06-D3(BJ)": 2.01}, "dipole_e_Å": -0.26}, {"state": "the saddle", "is": "a saddle", "energy_eV": 0.16, "lengths_Å": {"Ga56–Cl65": 2.38, "As49–H66": 1.71, "Cl65–H66": 1.69, "As49–Ga44": 3.07, "As49–In52": 2.82}, "angles_deg": {"H66–Cl65–Ga56": 102, "Cl65–H66–As49": 165, "Ga44–As49–H66": 82, "In52–As49–H66": 171}, "imaginary_wavenumber_per_cm": 226, "stiff_vibrations_per_cm": [2146, 2217], "bonded_neighbours_Å": {"Ga44": "As38 2.41, As47 2.41, As35 2.44, As49 3.07", "As49": "H62 1.51, H64 1.51, H66 1.71, In52 2.82, Ga44 3.07", "In52": "As60 2.53, As37 2.55, As49 2.82", "Ga56": "Cl65 2.38, As50 2.44, As59 2.47, As47 2.48", "Cl65": "H66 1.69, Ga56 2.38", "H66": "Cl65 1.69, As49 1.71"}, "bader_charges_e": {"Ga44": 0.7, "As49": 0.22, "In52": 0.72, "Ga56": 0.83, "Cl65": -0.51, "H66": 0.16}, "gap_eV": {"r²SCAN+rVV10": 1.51, "HSE06-D3(BJ)": 1.87}, "dipole_e_Å": -0.41}, {"state": "the path's end", "is": "a minimum", "energy_eV": -0.15, "lengths_Å": {"Ga56–Cl65": 2.23, "As49–H66": 1.5, "Cl65–H66": 3.13, "As49–Ga44": 3.72, "As49–In52": 2.81}, "stiff_vibrations_per_cm": [2200, 2246, 2282], "bonded_neighbours_Å": {"Ga44": "As47 2.38, As38 2.40, As35 2.43", "As49": "H62 1.50, H64 1.50, H66 1.50, In52 2.81", "In52": "As60 2.52, As37 2.54, As49 2.81", "Ga56": "Cl65 2.23, As50 2.45, As59 2.48, As47 2.53", "Cl65": "Ga56 2.23", "H66": "As49 1.50"}, "bader_charges_e": {"Ga44": 0.66, "As49": 0.67, "In52": 0.73, "Ga56": 0.91, "Cl65": -0.64, "H66": -0.18}, "gap_eV": {"r²SCAN+rVV10": 1.51, "HSE06-D3(BJ)": 1.89}, "dipole_e_Å": -0.45}, {"state": "the surface after the step", "is": "a minimum", "lengths_Å": {"Ga56–Cl65": 2.21}, "bonded_neighbours_Å": {"Ga44": "Cl63 2.41, As47 2.43, As38 2.44, As35 2.46", "In52": "As60 2.54, As37 2.54, Cl63 2.63", "Ga56": "Cl65 2.21, As50 2.48, As59 2.49, As47 2.51", "Cl65": "Ga56 2.21"}, "bader_charges_e": {"Ga44": 0.86, "In52": 0.85, "Ga56": 0.92, "Cl65": -0.63}, "gap_eV": {"r²SCAN+rVV10": 1.65, "HSE06-D3(BJ)": 2.02}, "band_edges_from_the_vacuum_eV": {"r²SCAN+rVV10": {"highest_filled": -5.98, "lowest_empty": -4.34}, "HSE06-D3(BJ)": {"highest_filled": -6.17, "lowest_empty": -4.15}}, "dipole_e_Å": -0.49, "other_bonds_since_the_reactants": "Ga44–Cl63 and In52–Cl63 formed, and In53–Cl61 and Ga55–Cl63 parted"}, {"state": "the leaving gas", "is": "a molecule of AsH₃", "lengths_Å": {"As49–H66": 1.52}, "stiff_vibrations_per_cm": [2181, 2198, 2200], "bonded_neighbours_Å": {"As49": "H62 1.52, H64 1.52, H66 1.52", "H66": "As49 1.52"}, "bader_charges_e": {"As49": 0.73, "H66": -0.24}, "homo_lumo_gap_eV": {"r²SCAN+rVV10": 6.76, "HSE06-D3(BJ)": 6.84}}]}, "structures": {"about": "Positions in Å of the reacting groups and the atoms that hold them, with the vacuum along +z. The minima and saddles are r²SCAN+rVV10's. The slab is periodic in its plane, so two bonded atoms may be printed a cell apart.", "the path's start": "As35 -0.71 2.27 10.55; As37 -0.92 -1.30 12.46; As38 2.71 3.57 12.49; Ga44 0.27 3.62 12.39; As47 -0.69 5.85 12.56; As49 -0.17 2.39 14.50; As50 2.62 7.38 14.87; In52 0.49 -0.18 14.28; Ga56 0.24 7.27 14.31; As59 -0.66 9.43 14.98; As60 2.91 -0.32 14.99; H62 0.68 3.02 15.56; H64 -1.52 2.66 15.09; Cl65 -0.83 5.83 16.27; H66 -2.09 5.50 15.76", "the saddle": "As35 -0.73 2.24 10.55; As37 -0.93 -1.29 12.46; As38 2.71 3.58 12.53; Ga44 0.34 3.71 12.19; As47 -0.68 5.85 12.58; As49 -0.10 2.54 14.99; As50 2.69 7.42 14.82; In52 0.53 -0.07 14.17; Ga56 0.30 7.18 14.42; As59 -0.67 9.37 15.01; As60 2.92 -0.29 14.98; H62 0.97 2.36 16.04; H64 -1.28 2.10 15.83; Cl65 -0.33 5.70 16.17; H66 -0.25 4.20 15.38", "the path's end": "As35 -0.74 2.24 10.55; As37 -0.94 -1.30 12.45; As38 2.69 3.58 12.55; Ga44 0.36 3.82 12.03; As47 -0.66 5.89 12.64; As49 -0.18 2.26 15.37; As50 2.73 7.43 14.84; In52 0.49 -0.24 14.27; Ga56 0.32 7.16 14.60; As59 -0.65 9.41 15.02; As60 2.91 -0.33 15.00; H62 -0.40 2.34 16.85; H64 -1.26 3.21 14.91; Cl65 -0.29 5.84 16.28; H66 1.01 3.18 15.26"}, "notes_on_the_results": {"doubts": ["What leaves is still bonded at the path's end (As49–In52), yet its leaving costs little or nothing. The surface's rearrangement afterwards probably hides that cost, so the desorption energy and the largest rise may be far too low.", "Another proposed path, which might be lower, came to nothing in DFT. It reacted in another way first.", "One of the potential's lowest adsorbed complexes reacted as DFT relaxed it, by this step or another, so there may be a way with no barrier."]}, "run_times": ["search for the lowest product with the learned potential PET-MAD and D3(BJ), 3 runs (62 to 66 atoms): 96 to 159 s each on 16 vCPUs (Intel Xeon).", "r²SCAN+rVV10 relaxation in VASP, with the learned potential PET-MAD choosing the steps, 17 runs (60 to 66 atoms): 501 to 8,433 s each on 32 vCPUs (AMD EPYC, Intel Xeon).", "r²SCAN+rVV10 single point in VASP, after a rough start in RPBE, 21 runs (60 to 66 atoms): 481 to 3,063 s each on 32 vCPUs (AMD EPYC, Intel Xeon).", "r²SCAN+rVV10 relaxation of a molecule in VASP, with the learned potential PET-MAD choosing the steps, 3 runs (2 to 4 atoms): 57 to 141 s each on 8 vCPUs (AMD EPYC).", "r²SCAN+rVV10 single point of a molecule in VASP, after a rough start in RPBE, 3 runs (2 to 4 atoms): 91 to 111 s each on 8 vCPUs (AMD EPYC).", "relaxations with the learned potential PET-MAD and D3(BJ), 2 runs (62 to 64 atoms): 56 to 86 s each on 8 vCPUs (Intel Xeon).", "search for the step's paths with the learned potential PET-MAD and D3(BJ) (66 atoms): 480 s on 16 vCPUs (Intel Xeon).", "starts for a second search with the learned potential PET-MAD and D3(BJ) (66 atoms): 105 s on 8 vCPUs (Intel Xeon).", "searches for saddles and their ends with a learned potential, and not DFT (66 atoms): 144 s on one shared H100.", "single points on a second search's paths with the learned potential PET-MAD and D3(BJ) (66 atoms): 89 s on 4 vCPUs (AMD EPYC).", "r²SCAN+rVV10 search for saddles and their ends in VASP, with the learned potential PET-MAD choosing the steps (66 atoms): 17,036 s on 32 vCPUs (AMD EPYC).", "first guesses at the step's saddles with the learned potential PET-MAD and D3(BJ) (66 atoms): 117 s on 16 vCPUs (Intel Xeon).", "relaxations with a learned potential, and not DFT (62 atoms): 9 s on one shared H100.", "checks of the proposed structures with the learned potential PET-MAD and D3(BJ) (66 atoms): 36 s on 8 vCPUs (Intel Xeon).", "rev-vdW-DF2 single point in VASP, after a rough start in RPBE, 7 runs (62 to 66 atoms): 890 to 2,473 s each on 32 vCPUs (AMD EPYC, Intel Xeon).", "RPBE single point in VASP, after a rough start in RPBE, 7 runs (62 to 66 atoms): 299 to 1,395 s each on 32 vCPUs (AMD EPYC, Intel Xeon).", "HSE06-D3(BJ) single point in VASP, after a rough start in RPBE, 7 runs (62 to 66 atoms): 1,963 to 8,678 s each on 32 vCPUs (AMD EPYC, Intel Xeon).", "rev-vdW-DF2 single point of a molecule in VASP, after a rough start in RPBE, 2 runs (2 to 4 atoms): 37 to 48 s each on 8 vCPUs (AMD EPYC, Intel Xeon).", "RPBE single point of a molecule in VASP, after a rough start in RPBE, 2 runs (2 to 4 atoms): 18 to 26 s each on 8 vCPUs (AMD EPYC, Intel Xeon).", "HSE06-D3(BJ) single point of a molecule in VASP, after a rough start in RPBE, 2 runs (2 to 4 atoms): 23 to 37 s each on 8 vCPUs (AMD EPYC, Intel Xeon).", "r²SCAN+rVV10 force constants by finite differences in VASP, 5 runs (62 to 66 atoms): 9,671 to 33,369 s each on 32 vCPUs (AMD EPYC).", "r²SCAN+rVV10 force constants by finite differences in VASP, 2 runs (2 to 4 atoms): 359 to 602 s each on 8 vCPUs (AMD EPYC, Intel Xeon).", "r²SCAN+rVV10 relaxation in VASP, by BFGS steps (64 atoms): 4,017 s on 32 vCPUs (AMD EPYC)."]}